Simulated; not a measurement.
{"formula": "Mg30FeSnO32", "space_group": "P4/mmm", "property": "refractive index and optical absorption", "method": {"name": "r²SCAN+U by independent particles, moved to HSE06's gap, without excitons, local fields, phonons or spin–orbit coupling", "program": "dft", "known_error": "We have no test on magnets, and in our tests on 54 other crystals with direct gaps over 1.2 eV, it missed the refractive index measured below the gap by 3% on average."}, "notes": ["In a magnet one shift for all transitions is crude, and those within an ion's own shell, which colour many such crystals, are missing.", "The onsets share the error of HSE06's gap. In our tests on 44 magnetic insulators of 3d metals, HSE06 missed the measured gap, mostly an edge of absorption, by 0.7 eV on average, and was usually too wide.", "The remaining notes are on the crystal's structure and ground state.", "In our tests on oxides, the gap in r²SCAN with a U missed measured ones by 0.5 eV on average, and was about as often too wide as too narrow.", "r²SCAN+U can choose the wrong magnetic order, or give one to a crystal that really has none."], "caution": "The crystal's structure or ground state is in some doubt; see the notes after the results.", "structure": {"cell": {"a": 8.515, "c": 8.487}, "sites": [["Mg", "1a", 0, 0, 0], ["Mg", "1b", 0, 0, 0.5], ["Mg", "2e", 0, 0.5, 0.5], ["Mg", "2f", 0, 0.5, 0], ["Mg", "4j", 0.25, 0.25, 0], ["Mg", "4k", 0.2455, 0.2455, 0.5], ["Mg", "8s", 0.2492, 0, 0.2492], ["Mg", "8t", 0.2438, 0.5, 0.2457], ["Fe", "1c", 0.5, 0.5, 0], ["Sn", "1d", 0.5, 0.5, 0.5], ["O", "2g", 0, 0, 0.2495], ["O", "2h", 0.5, 0.5, 0.2304], ["O", "4i", 0, 0.5, 0.2479], ["O", "4l", 0.2482, 0, 0], ["O", "4m", 0.2465, 0, 0.5], ["O", "4n", 0.2396, 0.5, 0], ["O", "4o", 0.2297, 0.5, 0.5], ["O", "8r", 0.2506, 0.2506, 0.2503]], "relaxed_in": "r²SCAN+U (U = 2.5 eV on Fe)", "starting_structure": "a calculated one from the Materials Project"}, "values": {"refractive_index_at_long_wavelengths": 1.8, "electronic_permittivity": 3.24, "refractive_index_at_589_nm": 1.85, "refractive_index_at_589_nm_by_polarisation": {"across c": 1.83, "along c": 1.89}, "birefringence_at_long_wavelengths": 0.035, "birefringence_at_589_nm": 0.058, "abbe_number": 18, "onset_of_direct_absorption_at_1_per_μm_eV": 3.01, "onset_above_band_gap_eV": 0.12, "onset_of_direct_absorption_at_10_per_μm_eV": 3.46, "direct_absorption_at_589_nm_per_μm": 0, "efficiency_of_an_ideal_solar_cell_0.5_μm_thick_by_direct_absorption_percent": 3.9}, "ground_state": {"method": "r²SCAN+U", "program": "dft", "energy_above_hull_meV_per_atom": 65, "magnetic_order": "antiferromagnetic"}, "notes_on_the_results": {"notes": ["Every transition is moved up by 0.62 eV, which makes the least direct gap 3.00 eV, as in HSE06. The band gap in HSE06 is 2.89 eV, and without phonons nothing is absorbed between the two. The calculated cell, of 128 atoms, is nearly 64 copies of a smaller one, whose bands it folds together, so the least direct gap here may be an indirect gap of that smaller cell.", "The transition across r²SCAN+U's least direct gap is weak: its Kane energy 2|p|²/m is 0.28 eV, as a mean over polarisations (0.00 across c and 0.85 along c). The first transition at that point whose mean Kane energy is 1 eV or more lies 1.20 eV higher.", "The polarisations' onsets lie close together: their spread, from where one reaches 1 per μm to where all do, is 0.01 eV.", "Up to 10 eV, the mean ε₂, smoothed by 0.1 eV, has peaks of 1.3 at 3.8 eV, 1.4 at 4.3 eV and 2.3 at 8.4 eV.", "Sunlight (AM1.5G) offers 2.5 mA/cm² above the band gap of 2.89 eV, of which a film 500 nm thick on a mirror, with no reflection at its front, absorbs 1.7 by direct transitions. With only the radiative loss of a perfect absorber with that gap, a film's efficiency would be 3.9%.", "The remaining notes are on the crystal's structure and ground state.", "The lowest calculated mixture of competing phases rests on the fitted energy of Fe, with which that metal's compounds are usually off by 0.1 eV for each of its atoms, and seldom by over 0.3. Alloys and other metal-rich compounds of Fe are left out in r²SCAN+U, and one of them might lower the mixture."]}, "run_times": {"this_property": ["HSE06 single point with band energies (128 atoms, 4 k-points, bands at 2 k-points, spin-polarised): 3.2 min on 32 vCPUs (Intel Xeon).", "r²SCAN+U single point with independent-particle optics (128 atoms, 3×3×3 k-mesh, 833 bands, k·p interpolation between the k-points, spin-polarised): 7.1 min on 16 vCPUs (Intel Xeon).", "r²SCAN+U single point with independent-particle optics (128 atoms, 3×3×3 k-mesh, 1 k-point for the optics, 173 empty bands, spin-polarised): 3.3 min on 16 vCPUs (Intel Xeon).", "Together these used 4.5 vCPU-hours."]}}